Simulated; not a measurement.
{"formula": "AcS2", "space_group": "P2_1/c", "property": "relaxed structure and formation energy", "method": {"name": "r²SCAN+rVV10", "program": "dft", "known_error": "On compounds with a large volume per atom in our tests, it missed measured formation enthalpies by 0.06 eV per atom and volumes by 1.7% on average."}, "notes": ["A learned potential took the relaxation's first steps, and DFT finished it. No distortion of lower symmetry was looked for, except any that an order of spins or orbitals brings, so the crystal may be unstable against one.", "The values with spin–orbit coupling rest on a further run, with no atom moved. All the others leave it out.", "The hull is built from a list of measured and predicted phases of these elements, in the same method. Most of those were relaxed by a learned potential and then loosely by DFT, which in a few left the potential's cell as it was.", "A label such as S1 counts that element's sites, in the structure's order.", "The formation energy is relative to fcc Ac and orthorhombic S₈.", "Actinium has no stable isotope, so this crystal is radioactive.", "The gap in r²SCAN+rVV10 is typically 20 to 30% too narrow, by our tests."], "values": {"formation_energy_eV_per_atom": -2.203, "energy_above_hull_meV_per_atom": 0, "cohesive_energy_eV_per_atom": 5.53, "band_gap_eV": 1.24, "gap_is_direct": false, "least_direct_gap_eV": 1.75, "density_g_per_cm3": 6.37, "volume_Å3_per_atom": 25.29, "magnetic_order": "none", "formation_energy_with_spin_orbit_eV_per_atom": -2.198, "band_gap_with_spin_orbit_eV": 1.24, "least_direct_gap_with_spin_orbit_eV": 1.75, "dimensions_of_bonding": 3, "is_polar": false, "nearest_neighbours_Å": {"S–S": 2.13, "Ac–S": 2.97}, "neighbours": {"Ac": "9 S at 2.97 to 3.35 Å", "S1": "5 Ac at 2.97 to 3.29 Å", "S2": "1 S at 2.13 Å and 4 Ac at 2.99 to 3.35 Å"}, "lowest_mixture_of_other_formulas": [{"formula": "Ac2S3", "space_group": "Pnma", "share_of_atoms": 0.833, "formation_energy_eV_per_atom": -2.557, "structure_is_by_analogy": true}, {"formula": "S", "share_of_atoms": 0.167}], "energy_above_that_mixture_meV_per_atom": -73}, "structure": {"cell": {"a": 8.439, "b": 4.268, "c": 8.426, "beta": 90.43}, "sites": [["Ac", "4e", 0.2236, 0.2098, 0.1321], ["S", "4e", 0.1352, 0.7368, 0.3752], ["S", "4e", 0.4986, 0.6483, 0.1019]], "relaxed_in": "r²SCAN+rVV10", "before_relaxation": {"source": "a calculated one from the Alexandria database", "space_group": "P2_1/c", "cell": {"a": 8.468, "b": 4.285, "c": 8.463, "beta": 90.17}, "sites": [["Ac", "4e", 0.2232, 0.2086, 0.1316], ["S", "4e", 0.1352, 0.7355, 0.3744], ["S", "4e", 0.4982, 0.6471, 0.1023]]}}, "notes_on_the_results": {"notes": ["Through its 9 S, Ac shares faces with 4 Ac, edges with 8 Ac, and corners with 4 Ac.", "Another structure of this formula, one built by analogy with a form of LaS₂, in space group Pnma, lies 4 meV per atom below the crystal, which counts as a tie, and has nearly the same volume.", "The relaxed crystal is itself among the listed phases, one built by analogy with a form of LaS₂.", "No moments survive from a start with parallel spins.", "The band gap is indirect, from the zone-boundary point k = (0.5, 0.5, −0.5) to Γ. The least direct gap lies at Γ. Here k is in the reciprocal axes of the conventional cell."]}, "run_times": {"relaxation_and_ground_state": ["The learned potential PET-MAD, first guess at the structure, which DFT may not use (12 atoms): 12 s on 4 vCPUs (Intel Xeon).", "r²SCAN+rVV10 single point, 2 runs (12 atoms): 32 s (24 k-points) and 58 s (36 k-points, spin-polarised) on 4 vCPUs (Intel Xeon).", "r²SCAN+rVV10 single point (12 atoms, 144 k-points): 7 s on 16 vCPUs (AMD EPYC).", "r²SCAN+rVV10 relaxation (12 atoms, 36 k-points, 10 steps): 1.8 min on 16 vCPUs (Intel Xeon).", "r²SCAN+rVV10 single point with band energies (12 atoms, 36 k-points, bands at 82 k-points): 10 s on 16 vCPUs (AMD EPYC).", "r²SCAN+rVV10 single point with band energies, 3 runs (12 atoms, 36 k-points): from 22 s (bands at 10 k-points) to 49 s (bands at 26 k-points) on 4 vCPUs (Intel Xeon), summing to 1.9 min.", "r²SCAN+rVV10+SOC single point with band energies (12 atoms, 24 k-points, bands at 13 k-points): 43 s on 16 vCPUs (AMD EPYC).", "Together these used 60 vCPU-minutes."]}}